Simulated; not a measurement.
{"formula": "Ca3MgGa", "space_group": "Cmcm", "property": "Bader charges", "method": {"name": "r²SCAN, with Bader's analysis of the density", "program": "our DFT code", "known_error": "In our tests on over 100 crystals, our DFT code's and VASP's mean charges of an element differed by 0.01 e in the median, and by about 0.3 e at most, in perchlorates, where our DFT code's match a calculation with all the electrons."}, "notes": ["Sites are numbered by element in the order of the structure's list, and are given only where an element's atoms differ by 0.05 e or more.", "A Bader charge is not an oxidation state: in a salt it's usually smaller, and in an alloy it also counts how the atoms share the space.", "Our own script averages the atoms' charges, and gives any maximum of the density on a bond between two like atoms of a non-metal or metalloid to those atoms.", "Electrons between the atoms, as in an electride, count as an atom's unless the density has a maximum there."], "values": {"mean_charges_e": {"Ca": 1.17, "Mg": -1.16, "Ga": -2.34}, "charges_of_unlike_sites_e": {"Ca1": 1.11, "Ca2": 1.25, "Ca3": 1.15}, "mean_basin_volumes_Å3": {"Ca": 19.0, "Mg": 42.8, "Ga": 50.6}}, "structure": {"cell": {"a": 5.349, "b": 21.014, "c": 5.349}, "sites": [["Ca", "4c", 0, 0.0718, 0.25], ["Ca", "4c", 0, 0.2502, 0.25], ["Ca", "4c", 0, 0.4295, 0.25], ["Mg", "4c", 0, 0.6602, 0.25], ["Ga", "4c", 0, 0.839, 0.25]], "relaxed_in": "r²SCAN", "starting_structure": "a calculated one from the Alexandria database"}, "ground_state": {"method": "r²SCAN", "program": "our DFT code", "energy_above_hull_meV_per_atom": 70, "magnetic_order": "none"}, "run_times": {"this_property": ["Our DFT code, r²SCAN single point with Bader charges (10 atoms, 320 k-points): 26 s on 4 vCPUs (AMD EPYC)."]}}